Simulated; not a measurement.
{"material": "amorphous SiO₂/largely crystalline HfO₂ with an oxide layer of 75% Ta and 25% Al", "family": "dipole layers between amorphous silica and largely crystalline hafnia", "design": {"dopant": "Al", "codopant": "Ta", "share": 75}, "added_cations_1e14_per_cm2": {"Al": 1.81, "Ta": 5.44}, "method": "Learned potentials made this structure. NEP89 quenched the two films, and PET-MAD relaxed them, and then, with every mass set to 25 u, melted the middle of the stack at 5000 K, held it at 3200 K for 4.5 ps, cooled it to 1400 K in 9 ps and then to 100 K, and relaxed it. r²SCAN at 500 eV (PAW, Γ point, dipole correction) then relaxed it for up to 12 steps, towards 0.12 eV/Å. Atoms tagged 0 stayed where the potentials put them, and those tagged 2 moved as one body. The undoped stacks' and crystalline oxides' values were calculated beforehand in the DFT code, with the same PAW files. A threshold shift is the vacuum step of a blank, which is the same stack with a layer of HfO₂, less this stack's.", "check_against_measurements": "This method missed its check: for six elements, differences between mean shifts were 0.32 V off, where 0.25 was allowed and predicting no change gives 0.44. That supports a large change's direction, and not its size. The other quantities are unchecked. Measured with Al alone, in other stacks: +40 mV for each 10¹⁴/cm² (Suarez-Segovia et al., IEEE Electron Device Letters), and +0.12 V for 0.56 nm of its oxide (Zheng et al., IEEE Transactions on Electron Devices, 2022).", "limits": "There is no silicon channel, gate metal or fixed charge, and the layer was put at the interface by hand. The potentials have no explicit long-range electrostatics. PET-MAD's energies favour large dipoles more than r²SCAN's do, so it probably exaggerates differences between layers. The slab's free faces can set its gap. The melt's height is fixed by an assumed volume for each oxide, which the added thickness mostly repeats.", "note": "This is one small glass. Its step scatters from glass to glass by 0.6 to 1.2 V, depending on the layer, so only the mean of many is a prediction. A state's shares are as the DFT code divides it among the atoms, and another division would give other shares.", "zero_of_the_shifts": "The blank only adds HfO₂ to HfO₂, which should shift nothing, yet its vacuum step lies 0.26 ± 0.05 V from that of the stack with no layer, for an unknown cause. So the zero of these shifts is unsure by about that much, and those from the blank were mostly more negative than the measured ones.", "threshold_shift_of_all_cells_V": {"mean": 0.017, "standard_error": 0.079, "cells": 126, "mean_from_the_stack_with_no_layer": 0.278}, "r2SCAN": {"vacuum_step_hafnia_less_silica_eV": -1.628, "slab_gap_eV": 4.146, "highest_filled_state_shares": {"Si": 0.0, "O": 0.94, "Hf": 0.03, "Ta": 0.03, "Al": 0.0}, "lowest_empty_state_shares": {"Si": 0.01, "O": 0.34, "Hf": 0.15, "Ta": 0.5, "Al": 0.0}, "threshold_shift_V": 0.12, "largest_force_left_eV_per_angstrom": 0.062, "dopants": {"Al": {"effective_coordination_number": 4.09, "oxygen_bond_angstrom": 1.82, "share_of_its_oxygens_on_Si": 0.33, "share_of_its_oxygens_on_Hf": 0.33}, "Ta": {"effective_coordination_number": 5.07, "oxygen_bond_angstrom": 1.946, "share_of_its_oxygens_on_Si": 0.29, "share_of_its_oxygens_on_Hf": 0.54}}, "Si_O_Si_bridges": 42, "oxygens_on_one_Si": 12, "O_O_bonds": 0}, "structure_from_the_learned_potentials": {"cell_angstrom": [10.5, 10.5, 30.0], "elements": "Si O O O O O O Si O Si O O Si O Si Si O O O O O O O Si O Si Si Si O Si O O Si O Si O O O Si Si O O O O O O Si Si O O O O O O Si Si O O O O O Si Si O O O O Si O Si O Si O Hf Hf O Hf Hf Hf O O Hf Hf O O Hf Hf O Hf O O O O O O O Hf O Hf Hf O O O Hf O O O O O O Hf O O Hf O O O Hf O O O Hf O O O Hf O Hf O O O O O O O Hf Hf O Hf Hf O O O O O O O O Ta O Ta Al O O O Al O O O O O O Ta Ta O Ta O Ta O O", "tags": "00010101010100010110011010101001110000010110100111100011001011001011111012222121222122121121212221111221221122111111122222211221112121211221211111111111111111111111111111", "positions_angstrom": [[4.192, 7.309, 6.502], [10.113, 2.678, 7.178], [5.676, 0.878, 5.38], [1.348, 5.016, 13.308], [7.445, 2.252, 6.885], [4.504, 7.084, 12.751], [2.158, 2.069, 6.656], [3.975, 6.053, 11.563], [2.629, 6.923, 6.274], [0.911, 1.944, 12.579], [1.363, 6.406, 8.602], [2.607, 6.716, 10.998], [7.486, 5.762, 8.836], [6.693, 7.176, 8.723], [5.198, 10.013, 6.199], [9.313, 0.211, 9.578], [8.448, 8.192, 6.635], [7.801, 5.272, 10.339], [8.445, 7.654, 11.339], [10.499, 6.681, 6.235], [5.989, 3.708, 5.512], [1.449, 1.59, 11.116], [0.393, 7.915, 10.573], [3.377, 1.341, 7.452], [10.146, 8.746, 13.064], [1.363, 6.176, 6.974], [9.76, 10.103, 13.897], [5.959, 2.256, 6.262], [3.581, 9.9, 12.856], [1.162, 3.162, 7.338], [6.44, 9.789, 7.22], [4.462, 3.573, 17.087], [1.219, 6.565, 10.193], [0.337, 0.613, 9.057], [8.837, 1.728, 7.482], [5.156, 6.067, 6.142], [8.263, 9.516, 9.038], [6.666, 4.734, 7.882], [5.213, 7.354, 9.34], [0.122, 4.711, 12.264], [4.788, 8.552, 5.596], [4.368, 1.15, 17.639], [4.901, 5.98, 10.217], [4.737, 2.256, 7.362], [9.499, 10.155, 11.082], [1.644, 3.34, 8.893], [6.424, 5.077, 6.288], [3.35, 9.844, 14.454], [8.221, 0.07, 13.681], [0.76, 7.476, 16.187], [10.311, 3.126, 12.36], [8.926, 6.031, 8.153], [8.643, 1.626, 9.09], [3.774, 10.405, 6.868], [2.712, 4.087, 13.404], [8.097, 6.112, 11.695], [4.245, 7.67, 8.099], [7.83, 5.786, 5.787], [5.081, 8.543, 10.458], [1.404, 4.589, 6.651], [2.975, 6.268, 16.526], [9.75, 8.589, 11.495], [8.938, 6.659, 6.642], [8.978, 0.225, 6.87], [0.313, 0.738, 13.435], [2.813, 1.052, 8.949], [9.28, 5.502, 12.63], [1.491, 1.705, 9.541], [0.508, 5.224, 10.779], [2.396, 7.716, 16.179], [6.8, 6.068, 12.602], [8.029, 9.513, 7.428], [0.823, 3.576, 17.009], [9.506, 1.507, 24.194], [4.258, 9.34, 23.093], [0.76, 7.901, 24.617], [6.007, 1.505, 24.194], [0.698, 3.177, 19.159], [9.506, 6.756, 24.192], [4.366, 9.347, 20.996], [2.508, 8.224, 22.8], [7.756, 9.343, 23.096], [2.508, 6.753, 24.19], [8.46, 7.19, 17.297], [0.754, 5.461, 24.559], [0.757, 4.09, 23.091], [9.375, 5.721, 20.502], [7.752, 5.463, 24.566], [2.2, 0.673, 20.6], [0.741, 9.7, 20.966], [7.758, 2.655, 24.62], [0.734, 1.972, 20.688], [6.008, 2.976, 22.804], [8.782, 9.637, 18.417], [7.758, 7.905, 24.62], [4.257, 7.902, 24.618], [7.756, 4.093, 23.094], [4.242, 4.238, 20.885], [6.844, 8.445, 17.611], [5.907, 0.177, 20.484], [7.661, 9.64, 20.972], [2.507, 2.973, 22.799], [4.255, 2.652, 24.618], [9.486, 9.112, 20.232], [7.752, 0.214, 24.568], [9.495, 0.254, 22.609], [3.171, 8.751, 17.202], [4.804, 10.175, 15.128], [0.76, 2.652, 24.618], [2.503, 0.249, 22.608], [2.684, 5.57, 20.488], [0.754, 0.212, 17.559], [2.495, 7.12, 19.249], [4.408, 2.81, 19.109], [9.397, 2.07, 18.377], [9.435, 1.852, 15.828], [7.764, 4.24, 20.898], [0.758, 9.34, 23.092], [9.506, 8.228, 22.805], [6.002, 0.253, 22.608], [0.754, 0.211, 24.561], [4.257, 4.091, 23.091], [2.504, 5.499, 22.607], [2.334, 1.857, 18.712], [7.692, 6.83, 20.35], [6.008, 6.753, 24.193], [6.001, 5.502, 22.606], [6.024, 5.772, 20.406], [4.168, 1.441, 20.594], [10.257, 7.361, 19.985], [4.258, 0.21, 24.564], [5.983, 5.361, 15.002], [6.008, 8.226, 22.805], [2.635, 4.298, 18.858], [9.495, 5.503, 22.607], [2.659, 4.391, 16.691], [7.749, 3.284, 19.031], [9.507, 2.978, 22.805], [2.507, 1.504, 24.191], [5.99, 3.607, 15.819], [4.257, 5.46, 24.563], [8.189, 7.305, 14.512], [5.524, 7.134, 18.648], [0.803, 4.65, 20.796], [5.638, 9.574, 18.812], [9.565, 5.052, 15.739], [9.498, 4.506, 18.881], [6.036, 7.91, 15.908], [9.519, 0.382, 16.994], [7.657, 3.561, 16.94], [2.78, 0.265, 17.405], [9.533, 3.452, 16.59], [3.401, 4.133, 14.842], [6.276, 1.951, 14.722], [9.859, 9.686, 15.476], [4.768, 8.799, 12.152], [7.375, 10.254, 16.394], [4.332, 6.842, 20.83], [6.144, 8.951, 13.353], [6.445, 1.823, 19.432], [2.464, 0.3, 15.462], [3.711, 4.59, 12.221], [4.02, 8.223, 19.386], [6.29, 7.066, 14.176], [2.788, 9.859, 19.184], [6.592, 0.093, 14.721], [5.987, 4.335, 18.978], [9.48, 6.867, 15.822], [2.223, 2.552, 13.292], [2.8, 8.318, 14.733]]}, "structure_after_r2SCAN": {"cell_angstrom": [10.5, 10.5, 30.0], "elements": "Si O O O O O O Si O Si O O Si O Si Si O O O O O O O Si O Si Si Si O Si O O Si O Si O O O Si Si O O O O O O Si Si O O O O O O Si Si O O O O O Si Si O O O O Si O Si O Si O Hf Hf O Hf Hf Hf O O Hf Hf O O Hf Hf O Hf O O O O O O O Hf O Hf Hf O O O Hf O O O O O O Hf O O Hf O O O Hf O O O Hf O O O Hf O Hf O O O O O O O Hf Hf O Hf Hf O O O O O O O O Ta O Ta Al O O O Al O O O O O O Ta Ta O Ta O Ta O O", "tags": "00010101010100010110011010101001110000010110100111100011001011001011111012222121222122121121212221111221221122111111122222211221112121211221211111111111111111111111111111", "positions_angstrom": [[4.192, 7.309, 6.502], [10.113, 2.678, 7.178], [5.676, 0.878, 5.38], [1.308, 5.051, 13.339], [7.445, 2.252, 6.885], [4.428, 7.169, 12.712], [2.158, 2.069, 6.656], [3.939, 6.099, 11.542], [2.629, 6.923, 6.274], [0.838, 1.993, 12.55], [1.363, 6.406, 8.602], [2.586, 6.772, 10.973], [7.486, 5.762, 8.836], [6.693, 7.176, 8.723], [5.198, 10.013, 6.199], [9.315, 0.214, 9.564], [8.448, 8.192, 6.635], [7.794, 5.296, 10.35], [8.431, 7.694, 11.31], [10.499, 6.681, 6.235], [5.989, 3.708, 5.512], [1.387, 1.606, 11.1], [0.38, 7.968, 10.573], [3.377, 1.341, 7.452], [10.066, 8.822, 13.075], [1.363, 6.176, 6.974], [9.611, 10.197, 13.856], [5.959, 2.256, 6.262], [3.412, 9.972, 12.747], [1.162, 3.162, 7.338], [6.44, 9.789, 7.22], [4.196, 3.741, 17.083], [1.193, 6.612, 10.185], [0.338, 0.599, 9.032], [8.837, 1.728, 7.482], [5.156, 6.067, 6.142], [8.263, 9.516, 9.038], [6.666, 4.734, 7.882], [5.213, 7.354, 9.34], [0.08, 4.776, 12.276], [4.788, 8.552, 5.596], [4.112, 1.303, 17.539], [4.886, 5.992, 10.22], [4.737, 2.256, 7.362], [9.48, 10.195, 11.076], [1.644, 3.34, 8.893], [6.424, 5.077, 6.288], [3.187, 9.937, 14.35], [8.08, 0.165, 13.597], [0.592, 7.639, 16.13], [10.266, 3.195, 12.331], [8.926, 6.031, 8.153], [8.643, 1.626, 9.09], [3.774, 10.405, 6.868], [2.671, 4.117, 13.38], [8.06, 6.167, 11.698], [4.245, 7.67, 8.099], [7.83, 5.786, 5.787], [5.053, 8.564, 10.422], [1.404, 4.589, 6.651], [2.78, 6.37, 16.38], [9.726, 8.633, 11.494], [8.938, 6.659, 6.642], [8.978, 0.225, 6.87], [0.19, 0.823, 13.416], [2.813, 1.052, 8.949], [9.242, 5.572, 12.65], [1.479, 1.701, 9.526], [0.486, 5.283, 10.797], [2.219, 7.843, 16.089], [6.74, 6.164, 12.571], [8.029, 9.513, 7.428], [0.534, 3.735, 16.875], [9.172, 1.735, 24.082], [3.924, 9.568, 22.981], [0.426, 8.13, 24.505], [5.673, 1.733, 24.082], [0.392, 3.381, 19.03], [9.172, 6.984, 24.08], [4.045, 9.548, 20.876], [2.174, 8.452, 22.688], [7.422, 9.571, 22.984], [2.174, 6.981, 24.078], [8.255, 7.452, 17.261], [0.42, 5.689, 24.447], [0.423, 4.318, 22.979], [9.072, 5.92, 20.389], [7.418, 5.691, 24.454], [1.891, 0.865, 20.47], [0.418, 9.912, 20.854], [7.424, 2.884, 24.508], [0.423, 2.163, 20.538], [5.674, 3.204, 22.692], [8.534, 9.891, 18.371], [7.425, 8.133, 24.508], [3.923, 8.13, 24.506], [7.422, 4.321, 22.982], [3.898, 4.446, 20.772], [6.588, 8.635, 17.524], [5.594, 0.374, 20.367], [7.332, 9.858, 20.875], [2.174, 3.201, 22.687], [3.921, 2.88, 24.506], [9.167, 9.28, 20.169], [7.418, 0.442, 24.456], [9.161, 0.482, 22.497], [2.979, 8.892, 17.113], [4.633, 10.315, 15.007], [0.426, 2.88, 24.506], [2.169, 0.477, 22.496], [2.347, 5.793, 20.368], [0.506, 0.496, 17.437], [2.184, 7.33, 19.125], [4.132, 3.027, 19.064], [9.089, 2.311, 18.224], [9.13, 2.035, 15.712], [7.443, 4.486, 20.791], [0.424, 9.568, 22.98], [9.172, 8.456, 22.693], [5.669, 0.481, 22.496], [0.42, 0.439, 24.449], [3.923, 4.319, 22.979], [2.17, 5.727, 22.495], [2.084, 2.084, 18.596], [7.409, 7.082, 20.243], [5.674, 6.982, 24.081], [5.667, 5.73, 22.494], [5.738, 6.015, 20.304], [3.854, 1.621, 20.501], [10.0, 7.546, 19.928], [3.924, 0.439, 24.452], [5.783, 5.521, 14.926], [5.674, 8.455, 22.693], [2.288, 4.542, 18.731], [9.161, 5.731, 22.495], [2.393, 4.517, 16.622], [7.42, 3.513, 18.898], [9.173, 3.206, 22.693], [2.174, 1.732, 24.079], [5.604, 3.744, 15.666], [3.923, 5.688, 24.451], [8.028, 7.499, 14.448], [5.248, 7.332, 18.557], [0.478, 4.842, 20.696], [5.356, 9.77, 18.699], [9.276, 5.27, 15.738], [9.181, 4.716, 18.765], [5.844, 8.059, 15.819], [9.257, 0.59, 16.903], [7.287, 3.728, 16.822], [2.529, 0.443, 17.289], [9.201, 3.628, 16.496], [3.379, 4.128, 14.822], [6.065, 2.094, 14.603], [9.653, 9.812, 15.446], [4.64, 8.895, 12.075], [7.16, 10.423, 16.299], [4.014, 7.042, 20.716], [5.994, 9.091, 13.266], [6.135, 2.053, 19.368], [2.274, 0.382, 15.343], [3.676, 4.644, 12.219], [3.728, 8.416, 19.261], [6.137, 7.2, 14.094], [2.486, 10.048, 19.055], [6.419, 0.246, 14.6], [5.685, 4.575, 18.902], [9.279, 7.088, 15.792], [2.17, 2.59, 13.247], [2.658, 8.409, 14.639]]}, "run_times": ["melt and quench of 2 cells with the learned potential PET-MAD, 64 runs (170 atoms): 2,696 to 5,265 s each on 4 vCPUs (AMD EPYC, Intel Xeon).", "r²SCAN relaxation, 128 runs (170 atoms): 122 to 1,030 s each on 16 vCPUs (AMD EPYC, Intel Xeon).", "HSE06 single point, 4 runs (170 atoms): 577 to 1,175 s each on 16 vCPUs (Intel Xeon)."]}